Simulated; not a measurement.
{"series": "Loss of an alkene from NiPr2 in Ti(NiPr2)Z3, in the gas", "what_changes": "the ligand Z, which stays", "about": "These values are gathered from the members' own records, and the series may have further members that aren't given here. A pair of members is compared in the methods that have both. The methods disagree on it if two put it in opposite orders, each by more than any stated margin, and it's otherwise too close to tell if one is within that margin. Signs are counted likewise. A percentage is null where the mean size is within the margin. Agreement between methods doesn't show that they're right.", "quantities": [{"quantity": "the reaction's enthalpy at 298 K, in kJ/mol", "methods_and_checks": ["Single points, in Gaussian bases, on PBE0-D3(BJ) structures, with shared vibrational and spin–orbit terms. CCSD(T) is in a triple-zeta basis, with MP2's correction to quadruple zeta. A member may never have been made. The check that follows covers only the members that are marked as within it. On 16 measured enthalpies of reductive elimination (of H2, CH4, SiH4 or a halogen, mostly from groups 13 and 14), ωB97M-V is off by a mean of 11 kJ/mol (3.7%), and passes the marks that were set beforehand."], "members": [{"member": "Ti(NMe2)3(NiPr2) (Z = NMe2, dimethylamido)", "ωB97M-V": 70.9, "PBE0-D3(BJ)": 78.5, "r²SCAN-D4": 69.3, "ωB97M(2)": 75.4}, {"member": "Ti(NiPr2)4 (Z = NiPr2, diisopropylamido)", "ωB97M-V": 12.3, "PBE0-D3(BJ)": 16.2, "r²SCAN-D4": 7.5, "ωB97M(2)": 14.3}, {"member": "Ti(NiPr2)(OMe)3 (Z = OMe, methoxo)", "ωB97M-V": 72.0, "PBE0-D3(BJ)": 81.4, "r²SCAN-D4": 73.5, "ωB97M(2)": 77.3, "CCSD(T)": 75.8}], "agreement": {"margin": 4.0, "all methods": {"on_each_member's_sign": {"agree": 3, "disagree": 0}, "on_each_pair's_order": {"agree": 2, "disagree": 0, "too_close_to_tell": 1}}, "PBE0-D3(BJ) against ωB97M-V": {"on_each_member's_sign": {"agree": 3, "disagree": 0}, "on_each_pair's_order": {"agree": 2, "disagree": 0, "too_close_to_tell": 1}, "mean_difference": 6.97, "mean_absolute_difference_as_percent_of_the_mean_size": 13.5, "mean_absolute_difference_in_changes_between_members_as_percent_of_their_mean_size": 9.2}, "r²SCAN-D4 against ωB97M-V": {"on_each_member's_sign": {"agree": 3, "disagree": 0}, "on_each_pair's_order": {"agree": 2, "disagree": 0, "too_close_to_tell": 1}, "mean_difference": -1.63, "mean_absolute_difference_as_percent_of_the_mean_size": 5.1, "mean_absolute_difference_in_changes_between_members_as_percent_of_their_mean_size": 10.6}, "ωB97M(2) against ωB97M-V": {"on_each_member's_sign": {"agree": 3, "disagree": 0}, "on_each_pair's_order": {"agree": 2, "disagree": 0, "too_close_to_tell": 1}, "mean_difference": 3.93, "mean_absolute_difference_as_percent_of_the_mean_size": 7.6, "mean_absolute_difference_in_changes_between_members_as_percent_of_their_mean_size": 5.5}}}, {"quantity": "the saddle point's enthalpy over the separate reactants at 298 K, in kJ/mol", "methods_and_checks": ["Single points, in Gaussian bases, on PBE0-D3(BJ) structures, with shared vibrational and spin–orbit terms. CCSD(T) is in a triple-zeta basis, with MP2's correction to quadruple zeta. A member may never have been made. The check that follows covers only the members that are marked as within it. A check on 9 measured activation energies (of β-hydride elimination from alkyls of B, Al and Ga, and of the decay of SiH4, Si2H6 and GeH4) missed its marks, as only 5 gave a saddle in PBE0. With ωB97M-V added for such saddles, 9 of the same cases give one, and ωB97M-V is off by a mean of 10 kJ/mol (6.3%), and most on Si2H6, whose saddle lies under its products. Its changes between like molecules are 83% off, and too few are clear for a verdict."], "members": [{"member": "Ti(NMe2)3(NiPr2) (Z = NMe2, dimethylamido)", "ωB97M-V": 281.4, "PBE0-D3(BJ)": 272.6, "r²SCAN-D4": 264.2, "ωB97M(2)": 282.2}, {"member": "Ti(NiPr2)4 (Z = NiPr2, diisopropylamido)", "ωB97M-V": 285.9, "PBE0-D3(BJ)": 273.2, "r²SCAN-D4": 270.6, "ωB97M(2)": 285.0}, {"member": "Ti(NiPr2)(OMe)3 (Z = OMe, methoxo)", "ωB97M-V": 281.7, "PBE0-D3(BJ)": 274.3, "r²SCAN-D4": 265.1, "ωB97M(2)": 281.5, "CCSD(T)": 281.0}], "agreement": {"margin": 4.0, "all methods": {"on_each_member's_sign": {"agree": 3, "disagree": 0}, "on_each_pair's_order": {"agree": 0, "disagree": 0, "too_close_to_tell": 3}}, "PBE0-D3(BJ) against ωB97M-V": {"on_each_member's_sign": {"agree": 3, "disagree": 0}, "on_each_pair's_order": {"agree": 0, "disagree": 0, "too_close_to_tell": 3}, "mean_difference": -9.63, "mean_absolute_difference_as_percent_of_the_mean_size": 3.4, "mean_absolute_difference_in_changes_between_members_as_percent_of_their_mean_size": null}, "r²SCAN-D4 against ωB97M-V": {"on_each_member's_sign": {"agree": 3, "disagree": 0}, "on_each_pair's_order": {"agree": 2, "disagree": 0, "too_close_to_tell": 1}, "mean_difference": -16.4, "mean_absolute_difference_as_percent_of_the_mean_size": 5.8, "mean_absolute_difference_in_changes_between_members_as_percent_of_their_mean_size": null}, "ωB97M(2) against ωB97M-V": {"on_each_member's_sign": {"agree": 3, "disagree": 0}, "on_each_pair's_order": {"agree": 0, "disagree": 0, "too_close_to_tell": 3}, "mean_difference": -0.1, "mean_absolute_difference_as_percent_of_the_mean_size": 0.2, "mean_absolute_difference_in_changes_between_members_as_percent_of_their_mean_size": null}}}]}